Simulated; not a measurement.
{"formula": "Cr", "space_group": "Im-3m", "property": "relaxed structure and ground state", "method": {"name": "BLYP", "program": "dft", "in_general": "The crystal is relaxed with density functional theory in a plane-wave PAW code, using BLYP, a GGA functional, with spin. DFT starts from a learned potential's guess (PET-MAD or PET-OMat) where that lies near the starting structure, and from the starting structure too where the guess goes far. A few collinear magnetic orders are tried wherever a moment survives, and the relaxation keeps the starting symmetry unless such an order lowers it. All this is at 0 K, for perfectly ordered crystals, without zero-point energy, spin–orbit coupling, a Hubbard U or long-range dispersion forces."}, "structure": {"cell": {"a": 2.903}, "sites": [["Cr", "2a", 0, 0, 0]], "relaxed_in": "BLYP", "starting_structure": "a measured one from the Crystallography Open Database", "before_relaxation": {"space_group": "Im-3m", "cell": {"a": 2.884}, "sites": [["Cr", "2a", 0, 0, 0]]}}, "values": {"volume_Å3_per_atom": 12.23, "density_g_per_cm3": 7.06, "formation_energy_eV_per_atom": 0.0, "band_gap_eV": 0.0, "magnetic_order": "antiferromagnetic", "net_spin_moment_μB_per_formula_unit": 0.0, "largest_atomic_spin_moment_μB": 1.17}, "measured": ["Measured at an unlisted temperature: a = 2.884 Å (National Bureau of Standards (U.S.), Circular 539, 5, 1955; COD 5000220). The relaxed volume is 2.0% larger."], "notes_on_the_results": {"notes": ["Relaxed Cr: space group Im-3m, 1 atom in the primitive cell, 12.23 Å³ per atom, 7.06 g/cm³", "Neighbours: Cr has 14 Cr (8 at 2.51 and 6 at 2.90 Å).", "Formation energy: 0.000 eV per atom, from antiferromagnetic bcc Cr (space group Im-3m).", "Magnetism: antiferromagnetic, with no net moment. Spins are opposed in all of the Cr–Cr pairs at 2.51 Å and in none at 2.90 Å. The spins form alternating (100) layers, 1.5 Å apart. The moments within atomic spheres, whose radii are about 0.4 of each atom's shortest bond and so grow with it, are Cr ±1.17 μB.", "This is the lowest state found from ten collinear starts. On the structure relaxed from parallel spins, rougher runs with fewer k-points give the states these energies in meV per Cr, by the share of Cr–Cr pairs that are opposed: this order (all at 2.49 Å), −20; no moments, 0. With each relaxed and with the full k-points, this state lies 22 meV per Cr below the state without moments.", "Band gap (BLYP): none, so it is a metal. The density of states at the Fermi level, averaged over about 0.1 eV, is 0.31 per eV per atom."]}, "run_times": {"this_calculation": ["BLYP single point, 14 runs: from 1 s (1 atom, 9×9×9 k-mesh, spin-polarised) to 13 s (4 atoms, 2,000 k-points, spin-polarised, light settings) on 4 vCPUs, summing to 34 s.", "BLYP relaxation, 7 runs: from 3 s (1 atom, 26×26×26 k-mesh, 3 steps) to 16 s (2 atoms, 3,456 k-points, spin-polarised, 5 steps) on 4 vCPUs, summing to 58 s.", "BLYP single point with band energies (2 atoms, 8,788 k-points, bands at 288 k-points, spin-polarised): 5 s on 4 vCPUs (Intel Xeon).", "Together these used 6.5 vCPU-minutes."]}}